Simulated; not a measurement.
{"formula": "NiAu2GaO6", "space_group": "C2/c", "property": "relaxed structure and formation energy", "method": {"name": "r²SCAN+U (U = 2.4 eV on Ni)", "program": "our DFT code", "known_error": "On oxides and halides with a U in our tests, it missed measured formation enthalpies by 0.03 eV per atom and volumes by 1% on average. Its competing phases and elements may have used any of our builds. Put on one zero, their energies agreed within 0.13 meV per atom in nine of ten, but about one magnetic run in fifty ended in another state."}, "notes": ["A learned potential took the relaxation's first steps, and DFT finished it. No distortion of lower symmetry was looked for, except any that an order of spins or orbitals brings, so the crystal may be unstable against one.", "The values with spin–orbit coupling rest on a further run, with no atom moved and the spins started along c. All the others leave it out. In our tests on six compounds, our DFT code and VASP differed by 0.01 eV per atom on average in the coupling's effect on the formation energy.", "The hull is built from a list of measured and predicted phases of these elements, in the same method. Most of those were relaxed by a learned potential and then loosely by DFT, which in a few left the potential's cell as it was.", "The energies of the metals with a U, and of O₂, F₂ and Cl₂, each have a shift that is fitted to measured formation enthalpies.", "A label such as O1 counts that element's sites, in the structure's order.", "Our list of phases has no other structure of this formula, so none was compared.", "Its gap is called direct or indirect in the zone of the magnetic cell, which is twice as large as the crystal's primitive cell and folds its bands.", "In our tests on oxides, the gap in r²SCAN with a U missed measured ones by 0.5 eV on average, and was about as often too wide as too narrow.", "r²SCAN+U can choose the wrong magnetic order, or give one to a crystal that really has none."], "caution": "Some of these results are doubtful; see the notes after them.", "structure": {"cell": {"a": 11.226, "b": 7.268, "c": 5.643, "beta": 102}, "sites": [["Ni", "4e", 0, 0.112, 0.25], ["Au", "8f", 0.2418, 0.3628, 0.2415], ["Ga", "4e", 0, 0.7031, 0.25], ["O", "8f", 0.0715, 0.2965, 0.0991], ["O", "8f", 0.0857, 0.0778, 0.6281], ["O", "8f", 0.169, 0.3843, 0.7152]], "relaxed_in": "r²SCAN+U (U = 2.4 eV on Ni)", "before_relaxation": {"source": "a calculated one from the Alexandria database", "space_group": "C2/c", "cell": {"a": 11.421, "b": 7.384, "c": 5.743, "beta": 102.55}, "sites": [["Ni", "4e", 0, 0.1132, 0.25], ["Au", "8f", 0.2415, 0.3642, 0.2405], ["Ga", "4e", 0, 0.7064, 0.25], ["O", "8f", 0.0704, 0.2992, 0.0986], ["O", "8f", 0.0855, 0.0772, 0.6289], ["O", "8f", 0.169, 0.3823, 0.7137]]}}, "values": {"formation_energy_eV_per_atom": -0.811, "energy_above_hull_meV_per_atom": 113, "band_gap_eV": 0.92, "gap_is_direct": true, "least_direct_gap_eV": 0.92, "density_g_per_cm3": 9.12, "volume_Å3_per_atom": 11.26, "magnetic_order": "antiferromagnetic", "kind_of_order_is_decided_in_this_method": true, "net_moment_μB_per_formula_unit": 0.0, "formation_energy_with_spin_orbit_eV_per_atom": -0.828, "band_gap_with_spin_orbit_eV": 0.87, "dimensions_of_bonding": 3, "is_polar": false, "nearest_neighbours_Å": {"Ni–O": 1.86, "Au–O": 1.97, "Ga–O": 1.97}, "neighbours": {"Ni": "6 O (2 at 1.86, 2 at 1.89 and 2 at 2.17 Å)", "Au": "4 O (2 at 1.97, 1 at 2.00 and 1 at 2.05 Å) [AuO₄ square, angles 74 to 104°]", "Ga": "6 O (2 at 1.97 and 4 at 2.05 Å)", "O1": "1 Ni at 1.86 Å, 1 Ga at 1.97 Å and 1 Au at 1.97 Å", "O2": "2 Ni at 1.89 and 2.17 Å, 1 Au at 1.97 Å and 1 Ga at 2.05 Å", "O3": "2 Au at 2.00 and 2.05 Å and 1 Ga at 2.05 Å"}, "shortest_distances_of_other_pairs_Å": {"Ni–Ga": 2.97, "Au–Ga": 3.11, "Au–Au": 3.22, "Ni–Ni": 3.26, "Ni–Au": 3.28}, "lowest_mixture_of_other_formulas": [{"formula": "Au2O3", "space_group": "Fdd2", "share_of_atoms": 0.5, "formation_energy_eV_per_atom": -0.233, "structure_is_from": "the Materials Project"}, {"formula": "NiGa2O4", "space_group": "P4_122", "share_of_atoms": 0.35, "formation_energy_eV_per_atom": -1.951, "structure_is_from": "OQMD"}, {"formula": "Ni7O8", "space_group": "Fm-3m", "share_of_atoms": 0.107, "formation_energy_eV_per_atom": -1.166, "structure_is_from": "our own calculations"}, {"formula": "O2", "share_of_atoms": 0.043}], "energy_above_that_mixture_meV_per_atom": 113}, "notes_on_the_results": {"notes": ["Through its 6 O, Ni shares edges with 2 Ni and 3 Ga, and corners with 6 Au. Through its 4 O, Au shares an edge with 1 Ga, and corners with 3 Ni, 2 Au (Au–O–Au 128°) and 2 Ga. Through its 6 O, Ga shares edges with 3 Ni and 2 Au, and corners with 4 Au.", "The formation energy is relative to Ni's fitted energy, fcc Au, α-Ga and O₂'s fitted energy.", "Occupations of the d shells' natural orbitals, out of 1 for each spin, with U = 2.4 eV on Ni: Ni, majority 1.00, 0.99 × 3, 0.62 and minority 1.00, 0.99 × 2, 0.37, 0.21.", "The electrons with a U may settle in several states, and this is the lowest that a search found in this cell."]}, "run_times": {"relaxation_and_ground_state": ["The learned potential PET-OMat, first guess at the structure, which DFT may not use (20 atoms): 10 s on 4 vCPUs (AMD EPYC).", "Our DFT code, r²SCAN+U single point, 7 runs: from 21 s (20 atoms, 48 k-points, spin-polarised) to 31 s (40 atoms, 12 k-points, spin-polarised, light settings) on 4 vCPUs (AMD EPYC), summing to 3.0 min.", "Our DFT code, r²SCAN+U single point, 15 runs (spin-polarised): from 11 s (20 atoms, 80 k-points, light settings) to 42 s (40 atoms, 96 k-points) on 16 vCPUs (AMD EPYC), summing to 6.5 min.", "Our DFT code, r²SCAN+U search for the lowest filling of the orbitals, 3 runs (spin-polarised, light settings): from 23 s (20 atoms, 12 k-points) to 32 s (40 atoms, 6 k-points) on 4 vCPUs (AMD EPYC), summing to 79 s.", "Our DFT code, r²SCAN+U relaxation (20 atoms, 80 k-points, spin-polarised, 7 steps): 20 s on 16 vCPUs (AMD EPYC).", "Our DFT code, r²SCAN+U single point with band energies, 4 runs (40 atoms, spin-polarised): from 26 s (30 k-points, bands at 14 k-points) to 83 s (96 k-points, bands at 87 k-points) on 16 vCPUs (AMD EPYC), summing to 3.2 min.", "Our DFT code, r²SCAN+U+SOC single point with band energies (40 atoms, 30 k-points, bands at 14 k-points): 95 s on 16 vCPUs (AMD EPYC).", "Together these used 3.4 vCPU-hours."]}}